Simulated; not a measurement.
{"material": "amorphous SiO₂/largely crystalline HfO₂ with an oxide layer of 50% P and 50% W", "family": "dipole layers between amorphous silica and largely crystalline hafnia", "design": {"dopant": "W", "codopant": "P", "share": 50}, "added_cations_1e14_per_cm2": {"P": 3.63, "W": 3.63}, "method": "Learned potentials made this structure. NEP89 quenched the two films, and PET-MAD relaxed them, and then, with every mass set to 25 u, melted the middle of the stack at 5000 K, held it at 3200 K for 4.5 ps, cooled it to 1400 K in 9 ps and then to 100 K, and relaxed it. r²SCAN at 500 eV (PAW, Γ point, dipole correction) then relaxed it for up to 12 steps, towards 0.12 eV/Å. Atoms tagged 0 stayed where the potentials put them, and those tagged 2 moved as one body. The undoped stacks' and crystalline oxides' values were calculated beforehand in the DFT code, with the same PAW files. A threshold shift is the vacuum step of a blank, which is the same stack with a layer of HfO₂, less this stack's. In trials with P alone, no chain of bonds joined the silica to the hafnia in 3 of 16 cells. The shift of such a cell is that of two separate faces with the oxide between them, and not of a bonded gate stack.", "check_against_measurements": "This method missed its check: for six elements, differences between mean shifts were 0.32 V off, where 0.25 was allowed and predicting no change gives 0.44. That supports a large change's direction, and not its size. The other quantities are unchecked. No measured shift was compared for P. No measured shift was compared for W.", "limits": "There is no silicon channel, gate metal or fixed charge, and the layer was put at the interface by hand. The potentials have no explicit long-range electrostatics. PET-MAD's energies favour large dipoles more than r²SCAN's do, so it probably exaggerates differences between layers. The slab's free faces can set its gap. The melt's height is fixed by an assumed volume for each oxide, which the added thickness mostly repeats.", "note": "This is one small glass. Its step scatters from glass to glass by 0.6 to 1.2 V, depending on the layer, so only the mean of many is a prediction. A state's shares are as the DFT code divides it among the atoms, and another division would give other shares.", "zero_of_the_shifts": "The blank only adds HfO₂ to HfO₂, which should shift nothing, yet its vacuum step lies 0.26 ± 0.05 V from that of the stack with no layer, for an unknown cause. So the zero of these shifts is unsure by about that much, and those from the blank were mostly more negative than the measured ones.", "threshold_shift_of_all_cells_V": {"mean": -0.335, "standard_error": 0.097, "cells": 124, "mean_from_the_stack_with_no_layer": -0.058}, "r2SCAN": {"vacuum_step_hafnia_less_silica_eV": -1.239, "slab_gap_eV": 1.892, "highest_filled_state_shares": {"O": 0.94, "Si": 0.0, "Hf": 0.01, "P": 0.05, "W": 0.0}, "lowest_empty_state_shares": {"O": 0.38, "Si": 0.01, "Hf": 0.01, "P": 0.01, "W": 0.6}, "threshold_shift_V": -0.552, "largest_force_left_eV_per_angstrom": 0.086, "dopants": {"P": {"effective_coordination_number": 3.82, "oxygen_bond_angstrom": 1.537, "share_of_its_oxygens_on_Si": 0.06, "share_of_its_oxygens_on_Hf": 0.56}, "W": {"effective_coordination_number": 4.29, "oxygen_bond_angstrom": 1.833, "share_of_its_oxygens_on_Si": 0.06, "share_of_its_oxygens_on_Hf": 0.44}}, "Si_O_Si_bridges": 47, "oxygens_on_one_Si": 2, "O_O_bonds": 0}, "structure_from_the_learned_potentials": {"cell_angstrom": [10.5, 10.5, 31.0], "elements": "O O Si O Si O Si O O O O Si O Si O O Si O O O O O O Si O O O O Si O O O Si Si Si O O Si O O Si O Si O O Si Si O O Si O Si Si O Si Si O O O O O O O O O O O Si O O Si Si Hf O O Hf O Hf Hf O O O O O O Hf O Hf O O O O O Hf Hf O Hf Hf O O Hf Hf O O Hf Hf Hf O O Hf O Hf O O O O O O Hf Hf O O O Hf O Hf O O O O O O O O O O O O Hf O O O Hf Hf O O P O O O O O W O O P O O O W W O O O P O W O P O O O O O", "tags": "111000110001001010101111110011110111101001001100010100001011100110110101222222112212222211212222122111211211212111222212121211211121111121121121111111111111111111111111111111", "positions_angstrom": [[7.042, 2.779, 10.752], [3.262, 5.746, 10.111], [0.479, 6.174, 11.03], [10.055, 2.446, 9.233], [4.059, 4.326, 6.283], [10.076, 6.903, 8.075], [3.242, 6.209, 11.668], [8.159, 1.728, 12.777], [9.13, 8.247, 6.196], [6.52, 6.773, 8.038], [8.006, 0.011, 6.128], [4.369, 8.835, 10.884], [5.602, 4.932, 6.217], [1.937, 6.441, 5.975], [1.027, 7.382, 10.051], [5.473, 0.71, 6.866], [5.95, 5.59, 13.153], [7.048, 4.171, 8.27], [6.932, 6.704, 12.456], [9.766, 10.467, 7.981], [8.963, 0.46, 10.537], [5.55, 8.042, 10.14], [3.569, 9.571, 9.67], [3.116, 0.626, 9.617], [4.983, 3.948, 9.848], [9.538, 6.481, 11.739], [3.003, 5.303, 5.437], [2.064, 6.485, 7.6], [9.092, 0.541, 12.159], [6.706, 4.125, 13.062], [2.22, 3.373, 9.565], [4.467, 5.493, 12.461], [3.913, 1.186, 6.71], [7.988, 6.549, 11.229], [6.598, 4.024, 9.813], [4.802, 9.946, 12.0], [1.689, 5.895, 12.101], [9.46, 9.825, 6.491], [7.385, 5.264, 10.478], [7.665, 1.368, 8.323], [1.809, 9.397, 6.233], [8.032, 7.742, 10.108], [6.841, 5.403, 7.215], [6.835, 9.361, 8.242], [10.485, 10.14, 15.322], [0.668, 3.338, 10.07], [6.793, 7.977, 9.097], [0.389, 10.054, 5.707], [3.007, 0.001, 6.0], [4.344, 1.007, 12.075], [3.948, 2.685, 5.991], [3.502, 4.358, 9.339], [1.074, 7.456, 8.436], [0.328, 6.162, 5.67], [9.141, 1.09, 8.997], [9.542, 6.713, 6.548], [2.828, 1.203, 12.707], [3.537, 4.511, 7.764], [4.181, 1.456, 10.522], [5.498, 1.857, 12.782], [0.158, 4.863, 10.115], [3.166, 1.264, 8.155], [1.465, 8.93, 7.795], [0.819, 2.81, 11.604], [3.468, 7.801, 11.716], [2.218, 7.992, 5.471], [8.624, 7.269, 14.537], [6.856, 2.651, 12.372], [8.254, 5.712, 6.435], [1.674, 0.698, 10.376], [6.946, 0.243, 7.372], [1.43, 1.329, 11.873], [9.843, 8.9, 25.125], [2.839, 2.403, 23.557], [8.088, 4.807, 25.552], [8.091, 0.993, 24.037], [9.837, 2.405, 23.554], [4.59, 0.993, 24.04], [6.282, 6.779, 21.233], [6.498, 6.778, 19.182], [2.839, 7.65, 23.54], [1.091, 10.045, 25.558], [9.116, 8.01, 20.335], [8.094, 10.049, 25.558], [9.841, 5.123, 23.738], [6.341, 8.902, 25.13], [6.339, 10.377, 23.748], [1.092, 6.238, 24.02], [4.408, 3.596, 21.913], [8.121, 6.277, 21.964], [4.587, 10.048, 25.563], [7.334, 10.259, 18.695], [9.846, 7.651, 23.538], [2.841, 3.656, 25.138], [6.34, 3.659, 25.133], [8.088, 2.363, 25.509], [2.508, 7.659, 21.428], [9.839, 3.657, 25.136], [9.842, 10.377, 23.742], [6.562, 8.775, 20.709], [1.747, 0.052, 20.31], [6.544, 4.626, 18.697], [4.592, 2.361, 25.514], [0.586, 3.822, 21.583], [5.24, 10.199, 20.253], [1.091, 0.992, 24.036], [9.715, 5.276, 21.1], [2.165, 8.129, 19.433], [1.09, 7.602, 25.496], [9.777, 2.152, 21.271], [1.091, 4.801, 25.554], [9.701, 4.123, 18.035], [3.489, 9.611, 20.997], [5.176, 1.08, 18.697], [6.341, 5.124, 23.732], [8.093, 7.608, 25.491], [6.336, 2.404, 23.553], [2.842, 5.121, 23.74], [9.558, 9.382, 21.674], [8.091, 6.242, 24.018], [9.171, 1.051, 17.32], [4.592, 4.805, 25.554], [4.354, 6.737, 21.796], [2.84, 8.899, 25.128], [1.069, 9.158, 21.747], [6.27, 2.981, 21.522], [1.086, 2.358, 25.51], [1.006, 6.4, 21.869], [8.371, 0.699, 21.964], [5.32, 1.103, 21.616], [6.343, 7.654, 23.539], [9.937, 2.744, 19.399], [1.35, 1.402, 21.785], [10.179, 0.177, 20.325], [6.941, 2.53, 19.59], [1.28, 4.023, 17.717], [4.594, 7.608, 25.491], [5.85, 5.343, 16.964], [2.596, 3.178, 21.428], [2.84, 10.376, 23.744], [8.529, 5.139, 19.297], [6.138, 4.839, 20.658], [4.591, 6.24, 24.019], [7.819, 8.281, 18.894], [2.586, 4.607, 19.917], [8.397, 3.607, 21.623], [4.0, 2.158, 18.457], [2.576, 6.134, 17.963], [9.349, 5.402, 16.29], [9.766, 9.062, 18.047], [1.267, 0.476, 18.304], [3.091, 1.836, 19.83], [9.907, 8.72, 14.216], [4.297, 7.213, 16.447], [4.706, 3.499, 18.642], [4.826, 5.784, 15.905], [3.746, 4.883, 15.526], [10.391, 7.696, 15.918], [0.173, 0.608, 12.592], [7.233, 1.503, 17.966], [0.013, 10.362, 17.214], [8.08, 7.445, 17.003], [5.772, 6.16, 14.669], [8.755, 9.655, 13.043], [9.082, 6.853, 16.017], [2.065, 9.002, 16.876], [3.152, 8.003, 17.79], [4.443, 8.999, 18.514], [1.77, 5.065, 18.717], [7.885, 3.296, 17.49], [6.408, 1.37, 16.496], [0.706, 8.268, 13.261], [3.246, 1.883, 17.245], [0.396, 5.621, 19.252]]}, "structure_after_r2SCAN": {"cell_angstrom": [10.5, 10.5, 31.0], "elements": "O O Si O Si O Si O O O O Si O Si O O Si O O O O O O Si O O O O Si O O O Si Si Si O O Si O O Si O Si O O Si Si O O Si O Si Si O Si Si O O O O O O O O O O O Si O O Si Si Hf O O Hf O Hf Hf O O O O O O Hf O Hf O O O O O Hf Hf O Hf Hf O O Hf Hf O O Hf Hf Hf O O Hf O Hf O O O O O O Hf Hf O O O Hf O Hf O O O O O O O O O O O O Hf O O O Hf Hf O O P O O O O O W O O P O O O W W O O O P O W O P O O O O O", "tags": "111000110001001010101111110011110111101001001100010100001011100110110101222222112212222211212222122111211211212111222212121211211121111121121121111111111111111111111111111111", "positions_angstrom": [[7.03, 2.768, 10.744], [3.263, 5.754, 10.092], [0.485, 6.174, 11.024], [10.055, 2.446, 9.233], [4.059, 4.326, 6.283], [10.076, 6.903, 8.075], [3.243, 6.202, 11.653], [8.158, 1.729, 12.764], [9.13, 8.247, 6.196], [6.52, 6.773, 8.038], [8.006, 0.011, 6.128], [4.37, 8.83, 10.88], [5.602, 4.932, 6.217], [1.937, 6.441, 5.975], [1.028, 7.385, 10.05], [5.473, 0.71, 6.866], [5.948, 5.585, 13.116], [7.048, 4.171, 8.27], [6.925, 6.697, 12.417], [9.766, 10.467, 7.981], [8.947, 0.456, 10.519], [5.55, 8.038, 10.135], [3.568, 9.569, 9.669], [3.116, 0.623, 9.616], [4.984, 3.953, 9.849], [9.543, 6.475, 11.73], [3.003, 5.303, 5.437], [2.064, 6.485, 7.6], [9.08, 0.537, 12.137], [6.706, 4.122, 13.046], [2.221, 3.374, 9.561], [4.471, 5.472, 12.426], [3.913, 1.186, 6.71], [7.999, 6.541, 11.212], [6.598, 4.021, 9.812], [4.807, 9.943, 11.989], [1.695, 5.881, 12.087], [9.46, 9.825, 6.491], [7.417, 5.244, 10.468], [7.665, 1.368, 8.323], [1.809, 9.397, 6.233], [8.039, 7.736, 10.095], [6.841, 5.403, 7.215], [6.835, 9.361, 8.242], [10.513, 10.109, 15.194], [0.668, 3.34, 10.067], [6.793, 7.977, 9.097], [0.389, 10.054, 5.707], [3.007, 0.001, 6.0], [4.34, 0.999, 12.076], [3.948, 2.685, 5.991], [3.502, 4.358, 9.339], [1.074, 7.456, 8.436], [0.328, 6.162, 5.67], [9.141, 1.09, 8.997], [9.542, 6.713, 6.548], [2.82, 1.192, 12.693], [3.537, 4.511, 7.764], [4.178, 1.452, 10.522], [5.492, 1.859, 12.775], [0.163, 4.866, 10.105], [3.166, 1.264, 8.155], [1.465, 8.93, 7.795], [0.824, 2.812, 11.599], [3.476, 7.791, 11.712], [2.218, 7.992, 5.471], [8.684, 7.235, 14.426], [6.852, 2.643, 12.364], [8.254, 5.712, 6.435], [1.669, 0.704, 10.363], [6.946, 0.243, 7.372], [1.422, 1.326, 11.865], [9.882, 8.922, 24.989], [2.878, 2.424, 23.42], [8.127, 4.828, 25.416], [8.131, 1.014, 23.901], [9.876, 2.426, 23.417], [4.629, 1.014, 23.904], [6.324, 6.776, 21.09], [6.572, 6.774, 19.054], [2.878, 7.672, 23.404], [1.13, 10.066, 25.421], [9.18, 8.0, 20.224], [8.133, 10.07, 25.422], [9.88, 5.145, 23.601], [6.381, 8.923, 24.993], [6.379, 10.399, 23.612], [1.132, 6.26, 23.884], [4.45, 3.597, 21.772], [8.154, 6.288, 21.829], [4.627, 10.07, 25.426], [7.429, 10.239, 18.515], [9.885, 7.672, 23.401], [2.88, 3.678, 25.002], [6.379, 3.681, 24.997], [8.128, 2.384, 25.373], [2.555, 7.666, 21.303], [9.878, 3.679, 24.999], [9.881, 10.399, 23.605], [6.603, 8.78, 20.542], [1.789, 0.044, 20.193], [6.597, 4.636, 18.561], [4.631, 2.382, 25.377], [0.62, 3.826, 21.439], [5.268, 10.196, 20.124], [1.13, 1.013, 23.899], [9.754, 5.288, 20.97], [2.144, 8.198, 19.299], [1.13, 7.624, 25.36], [9.819, 2.154, 21.136], [1.13, 4.822, 25.417], [9.763, 4.107, 17.903], [3.538, 9.59, 20.873], [5.242, 1.052, 18.557], [6.38, 5.146, 23.596], [8.133, 7.63, 25.355], [6.375, 2.425, 23.417], [2.882, 5.143, 23.603], [9.608, 9.377, 21.566], [8.131, 6.263, 23.882], [9.242, 1.042, 17.183], [4.631, 4.827, 25.418], [4.397, 6.747, 21.658], [2.88, 8.921, 24.992], [1.122, 9.158, 21.643], [6.309, 2.979, 21.382], [1.126, 2.379, 25.374], [1.055, 6.412, 21.737], [8.404, 0.706, 21.835], [5.339, 1.096, 21.496], [6.382, 7.676, 23.403], [9.974, 2.726, 19.26], [1.399, 1.41, 21.653], [10.227, 0.164, 20.219], [7.017, 2.485, 19.476], [1.352, 4.031, 17.584], [4.634, 7.629, 25.355], [5.776, 5.39, 16.898], [2.641, 3.176, 21.294], [2.88, 10.397, 23.608], [8.59, 5.13, 19.157], [6.191, 4.836, 20.517], [4.63, 6.262, 23.882], [7.906, 8.266, 18.763], [2.646, 4.601, 19.782], [8.442, 3.613, 21.484], [4.066, 2.135, 18.328], [2.627, 6.169, 17.883], [9.418, 5.364, 16.147], [9.843, 9.065, 17.929], [1.321, 0.511, 18.215], [3.158, 1.816, 19.699], [9.932, 8.712, 14.103], [4.248, 7.276, 16.307], [4.786, 3.464, 18.534], [4.782, 5.835, 15.819], [3.707, 4.938, 15.412], [10.461, 7.661, 15.797], [0.159, 0.602, 12.565], [7.298, 1.49, 17.836], [0.103, 10.361, 17.104], [8.162, 7.395, 16.894], [5.768, 6.19, 14.615], [8.729, 9.636, 12.976], [9.158, 6.819, 15.894], [2.034, 9.085, 16.752], [3.12, 8.059, 17.663], [4.436, 9.01, 18.394], [1.823, 5.069, 18.592], [7.92, 3.303, 17.36], [6.49, 1.371, 16.353], [0.732, 8.284, 13.135], [3.322, 1.88, 17.107], [0.444, 5.606, 19.121]]}, "run_times": ["melt and quench of 2 cells with the learned potential PET-MAD, 64 runs (174 atoms): 2,220 to 6,675 s each on 4 vCPUs (AMD EPYC, Intel Xeon).", "r²SCAN relaxation, 128 runs (174 atoms): 137 to 687 s each on 16 vCPUs (AMD EPYC, Intel Xeon).", "HSE06 single point, 4 runs (174 atoms): 412 to 804 s each on 16 vCPUs (AMD EPYC, Intel Xeon)."]}